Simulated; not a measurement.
{"formula": "Pd6AuAl", "space_group": "P4/mmm", "property": "Mössbauer parameters", "of": {"nucleus": "197Au"}, "method": {"name": "r²SCAN", "program": "dft", "known_error": "Those of linear gold(I) were 11 to 38% too small, and those of square-planar gold(III) up to 1.9 mm/s off, most of all where the measured one is near zero."}, "notes": ["Spin–orbit coupling is left out, which can move the gradients at and beside Au. In our tests it moved some heavy elements' by next to nothing, and Bi's in Bi₂Se₃ by over half."], "values": {"sites": {"Au": {"isomer_shift_mm_per_s": null, "quadrupole_splitting_mm_per_s": 0.26, "Vzz_1e21_V_per_m2": 2.4, "asymmetry": 0, "Vzz_axis": "along c"}}}, "structure": {"cell": {"a": 3.96, "c": 7.659}, "sites": [["Pd", "1a", 0, 0, 0], ["Pd", "1b", 0, 0, 0.5], ["Pd", "4i", 0, 0.5, 0.2618], ["Au", "1c", 0.5, 0.5, 0], ["Al", "1d", 0.5, 0.5, 0.5]], "relaxed_in": "r²SCAN", "starting_structure": "a calculated one from the Alexandria database"}, "ground_state": {"method": "r²SCAN", "program": "dft", "energy_above_hull_meV_per_atom": 28, "magnetic_order": "none"}, "notes_on_the_results": {"notes": ["The parameters are for atoms at rest. Velocities are for the γ ray of 77.3 keV. The splitting has the sign of eQVzz, for the ground level's tabulated quadrupole moment Q of +547 mb (Stone, IAEA, INDC(NDS)-0833, 2021).", "At Au the isomer shift comes out as +1.25 mm/s.", "At Au, a coarser mesh of k-points changes the quadrupole splitting by 0.01 mm/s.", "By Löwdin's projections in the DFT code, Au's d orbitals hold 9.69 electrons, and dxy + dx²−y² − (dxz + dyz)/2 − dz² is 0.00, with z along the axis of Vzz. These counts move charge from anions to cations, so they compare only between sites with like neighbours, and to about 0.03 electron. A positive imbalance makes Vzz more positive, but uneven p orbitals, which aren't counted, often outweigh it.", "The isomer shift is against a source in Pt, from the density at the nucleus by a straight line that is fitted to the measured shifts of 12 sites. It misses those by nearly a fifth of their range, so the shift isn't given as a value."]}, "run_times": {"this_property": ["r²SCAN single point with electric field gradients (8 atoms, 3,150 k-points): 70 s on 4 vCPUs (Intel Xeon).", "r²SCAN single point with electric field gradients on a coarser k-mesh as a check (8 atoms, 1,536 k-points): 65 s on 4 vCPUs (Intel Xeon).", "r²SCAN single point (8 atoms, 810 k-points): 22 s on 4 vCPUs (AMD EPYC).", "Together these used 10 vCPU-minutes."]}}